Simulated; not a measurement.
{"formula": "Na6CdCl8", "space_group": "Fm-3m", "property": "point defect", "of": {"defect": "In on Cd's site"}, "method": {"name": "r²SCAN supercell at one k-point, searched from several starting structures in PBEsol, corrected for its size, and set against HSE06's band edges", "program": "VASP 6.6.1, with our DFT code for the band edges and the permittivity, and pydefect 0.10.1 for the correction"}, "notes": ["Charges from +1 to −1 were calculated, in a supercell of 60 atoms whose images lie 11.2 Å apart. There, at one mean-value k-point, away from Γ, VASP relaxed ten defect structures with PBEsol, and then, with r²SCAN, the best at each charge that the defect held. A relaxation stops, often at its first step in the second functional, once it is predicted to gain under 4 meV more in the first or 8 meV in the second, and that gain is counted. One that runs out of steps may have up to 50 meV left. The size correction (after Kumagai and Oba) uses a static permittivity of 5.4.", "The remaining notes are on the crystal's structure and ground state.", "The gap of a halide in r²SCAN is typically 25 to 35% too narrow, by our tests."], "caution": "Some of these results are doubtful; see the notes after them.", "structure": {"cell": {"a": 11.217}, "sites": [["Na", "24d", 0, 0.25, 0.25], ["Cd", "4a", 0, 0, 0], ["Cl", "8c", 0.25, 0.25, 0.25], ["Cl", "24e", 0.2361, 0, 0]], "relaxed_in": "r²SCAN", "starting_structure": "a calculated one from the Materials Project"}, "values": {"host_band_gap_eV": 5.6, "stable_charges": [1, -1], "further_charges_may_be_stable": true, "transition_levels": [{"charges": "+1/-1", "above_valence_band_eV": 3.8, "below_conduction_band_eV": 1.8}], "formation_energy_with_fermi_level_at_valence_band_top_eV": {"+1": -3.04, "0": 0.77, "-1": 4.55}, "formation_energy_with_fermi_level_in_mid_gap_eV": -0.24, "growth_for_these_energies": {"favours_the_defect": "most", "chemical_potentials_from_elements_at_0_K_eV": {"In": -0.12, "Cd": -0.5}, "in_equilibrium_with": ["solid NaCl from the Materials Project", "solid In₇Cl₉ from the Materials Project", "solid Na₃InCl₆ from the Materials Project"]}, "capture_of_a_carrier": {"charge_before": -1, "captures": "hole", "zero_phonon_line_eV": 3.78, "relaxation_energy_eV": 1.38, "mean_phonon_energy_meV": 20, "huang_rhys_factor": 69.1, "classical_barrier_to_nonradiative_capture_eV": 1.05, "emission_peak_if_radiative_eV": 2.4, "emission_width_at_300_K_eV": 0.64}}, "ground_state": {"method": "r²SCAN", "program": "our DFT code", "energy_above_hull_meV_per_atom": 0, "magnetic_order": "none"}, "notes_on_the_results": {"notes": ["Aligned by the mean electrostatic potential, HSE06's valence-band top lies 0.55 eV below r²SCAN's, and its conduction-band bottom 0.19 eV above r²SCAN's, whose gap is 4.86 eV with the supercell's settings. Unless it is said below, a deep level stays put while those edges move, so its depth changes by that edge's shift.", "The level (+1/−1) takes more than one electron at once, but there the charge 0 lies 0.02 eV higher, so near that a negative U isn't shown.", "At a charge of +1, it has 6 Cl at 2.55 Å, where Cd had 6 Cl at 2.65 Å. At a charge of −1, it has 6 Cl at 3.04 Å, where Cd had 6 Cl at 2.65 Å.", "At a charge of −1 the defect can capture a hole from the valence-band top, which frees 3.78 eV. The atoms then move, by 4.5 amu^½ Å in mass-weighted distance, and give 1.38 eV to phonons, so the emission peaks at 2.40 eV. Of that relaxation, 0.37 eV is the correction for the cell's size, mostly for the ions' polarisation beyond it. The motion and its forces are only those within the cell. By the forces that set off that motion, the phonons' mean energy is 20 meV, and so the Huang–Rhys factor is 69. That makes the band 0.39 eV wide at half its height in the cold, and 0.64 eV at 300 K. The two states' parabolas cross 1.0 eV up, which is the classical barrier to capture without light. Any error in HSE06's gap passes into these energies. This capture is at the level (0/−1), 3.78 eV above the valence-band top and 1.82 eV below the conduction-band bottom. That isn't among the levels above, since the state at a charge of 0 misses being stable by 0.02 eV where it comes nearest. In that state, with one unpaired electron and 52% of the atoms' spin on one In, it has 6 Cl at 2.74 Å, where Cd had 6 Cl at 2.65 Å. Stiff modes rule the phonons' mean energy, so the Huang–Rhys factor is a lower bound. The hole is taken from its band's edge, though by this method it first traps itself in this crystal, by 0.76 eV, which would lower the zero-phonon line by as much. In our tests in GaN, this method's emission peaks were 0.15 to 0.9 eV too low.", "Cl₂ is taken as no richer than at 1000 K and 1 bar, and all else is at 0 K. With the Fermi level less than 3.04 eV above the valence-band top, or less than 1.04 eV below the conduction-band bottom, its energy is below zero, so it would form until it had pushed the Fermi level back.", "Only the nearest neighbours are listed, so longer bonds may be left out. HSE06 often makes so wide a gap too narrow, by a few tenths of an eV or, in the widest, by over 2 eV, so levels may lie further from one edge or both than is given, and one just inside the true gap may be missed. The edges' error also passes into the formation energies of charged states, and of those with a shallow or localised carrier."], "on_the_method": {"known_error": "Twenty donors' levels were 0.15 eV from measured ones on average, but the seven deeper than 0.1 eV were 0.4 off and the worst 1.4; formation energies were 0.5 eV off for Schottky and Frenkel pairs, nearly all in halides, and a like calculation of neutral oxygen vacancies was 0.8 eV off."}}, "run_times": {"this_property": ["Our DFT code, r²SCAN single point (15 atoms, 3×3×3 k-mesh): 8 s on 4 vCPUs (AMD EPYC).", "Our DFT code, HSE06 single point (15 atoms, 16 k-points): 18 s on 16 vCPUs (AMD EPYC).", "Our DFT code, r²SCAN single point with band energies (15 atoms, 4×4×4 k-mesh, bands at 4 k-points): 8 s on 4 vCPUs (AMD EPYC).", "Our DFT code, r²SCAN DFPT Γ-point phonons, permittivity and Born charges with their ground state (15 atoms, 3×3×3 k-mesh, further k-points of its own for the field's response): 25 s on 16 vCPUs (AMD EPYC).", "pydefect, finite-size charge corrections, 10 runs: 2 to 3 s each on 4 vCPUs (AMD EPYC), summing to 28 s.", "Its runs, timed or not, include those on the perfect crystal, and any on an element, but not those behind its hull of competing phases."]}}